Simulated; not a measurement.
{"formula": "C14H8Cl3N3O5Pb", "space_group": "P-1", "property": "electric field gradients and quadrupole couplings", "method": {"name": "r²SCAN+rVV10", "program": "dft", "known_error": "In our tests on 74 crystals, 83 quadrupole couplings of various elements lay typically 10% from the measured ones, and within 25% four times in five, though small ones can be far off."}, "notes": ["The gradients are for atoms at rest. Vzz is the tensor's principal value of largest size. A coupling is the size of eQVzz/h, for the isotope's tabulated quadrupole moment Q (Stone, IAEA, INDC(NDS)-0833, 2021). A site's number counts its element's sites in the structure's order.", "Spin–orbit coupling is left out, which can move the gradients at and beside Pb. In our tests it moved some heavy elements' by next to nothing, and Bi's in Bi₂Se₃ by over half.", "We haven't compared a gradient at Pb with measurement, so the known error doesn't cover it.", "Our tests had no ²H, and no ¹⁴N in a molecule. Where water or a CH₃, NH₃ or NH₄ group turns, a measured coupling is an average, and can be far smaller.", "The remaining notes are on the crystal's structure and ground state.", "The gap in r²SCAN+rVV10 is typically 20 to 30% too narrow, by our tests."], "caution": "Some of these results are doubtful; see the notes after them.", "values": {"sites": {"Pb": {"Vzz_1e21_V_per_m2": -17.5, "asymmetry": 0.35}, "C1": {"Vzz_1e21_V_per_m2": 3.58, "asymmetry": 0.68}, "C2": {"Vzz_1e21_V_per_m2": 2.99, "asymmetry": 0.12}, "C3": {"Vzz_1e21_V_per_m2": 3.88, "asymmetry": 0.17}, "C4": {"Vzz_1e21_V_per_m2": 2.18, "asymmetry": 0.89}, "C5": {"Vzz_1e21_V_per_m2": 2.88, "asymmetry": 0.11}, "C6": {"Vzz_1e21_V_per_m2": 2.23, "asymmetry": 0.94}, "C7": {"Vzz_1e21_V_per_m2": 3.58, "asymmetry": 0.69}, "C8": {"Vzz_1e21_V_per_m2": 3.01, "asymmetry": 0.31}, "C9": {"Vzz_1e21_V_per_m2": 3.01, "asymmetry": 0.39}, "C10": {"Vzz_1e21_V_per_m2": 2.86, "asymmetry": 0.15}, "C11": {"Vzz_1e21_V_per_m2": 2.92, "asymmetry": 0.16}, "C12": {"Vzz_1e21_V_per_m2": 3.08, "asymmetry": 0.35}, "C13": {"Vzz_1e21_V_per_m2": 4.16, "asymmetry": 0.16}, "C14": {"Vzz_1e21_V_per_m2": -3.27, "asymmetry": 0.12}, "O1": {"Vzz_1e21_V_per_m2": 21.1, "asymmetry": 0.84, "isotope": "17O", "quadrupole_coupling_size_MHz": 13.0, "highest_NQR_line_MHz": 3.54}, "O2": {"Vzz_1e21_V_per_m2": 21.2, "asymmetry": 0.93, "isotope": "17O", "quadrupole_coupling_size_MHz": 13.1, "highest_NQR_line_MHz": 3.51}, "O3": {"Vzz_1e21_V_per_m2": -13.5, "asymmetry": 0.34, "isotope": "17O", "quadrupole_coupling_size_MHz": 8.35, "highest_NQR_line_MHz": 2.45}, "O4": {"Vzz_1e21_V_per_m2": 21.4, "asymmetry": 0.7, "isotope": "17O", "quadrupole_coupling_size_MHz": 13.2, "highest_NQR_line_MHz": 3.68}, "O5": {"Vzz_1e21_V_per_m2": -10.4, "asymmetry": 0.91, "isotope": "17O", "quadrupole_coupling_size_MHz": 6.47, "highest_NQR_line_MHz": 1.74}, "N1": {"Vzz_1e21_V_per_m2": -7.72, "asymmetry": 0.14, "isotope": "14N", "quadrupole_coupling_size_MHz": 3.82, "highest_NQR_line_MHz": 3.0}, "N2": {"Vzz_1e21_V_per_m2": -0.44, "asymmetry": 0.66, "isotope": "14N", "quadrupole_coupling_size_MHz": 0.217, "highest_NQR_line_MHz": 0.199}, "N3": {"Vzz_1e21_V_per_m2": -7.28, "asymmetry": 0.09, "isotope": "14N", "quadrupole_coupling_size_MHz": 3.6, "highest_NQR_line_MHz": 2.78}, "H1": {"Vzz_1e21_V_per_m2": 2.9, "asymmetry": 0.06, "isotope": "2H", "quadrupole_coupling_size_MHz": 0.2, "highest_NQR_line_MHz": 0.153}, "H2": {"Vzz_1e21_V_per_m2": 2.71, "asymmetry": 0.06, "isotope": "2H", "quadrupole_coupling_size_MHz": 0.187, "highest_NQR_line_MHz": 0.143}, "H3": {"Vzz_1e21_V_per_m2": 2.79, "asymmetry": 0.06, "isotope": "2H", "quadrupole_coupling_size_MHz": 0.193, "highest_NQR_line_MHz": 0.148}, "H4": {"Vzz_1e21_V_per_m2": 2.71, "asymmetry": 0.08, "isotope": "2H", "quadrupole_coupling_size_MHz": 0.188, "highest_NQR_line_MHz": 0.145}, "H5": {"Vzz_1e21_V_per_m2": 2.81, "asymmetry": 0.07, "isotope": "2H", "quadrupole_coupling_size_MHz": 0.194, "highest_NQR_line_MHz": 0.149}, "H6": {"Vzz_1e21_V_per_m2": 2.92, "asymmetry": 0.06, "isotope": "2H", "quadrupole_coupling_size_MHz": 0.202, "highest_NQR_line_MHz": 0.154}, "H7": {"Vzz_1e21_V_per_m2": 2.8, "asymmetry": 0.06, "isotope": "2H", "quadrupole_coupling_size_MHz": 0.193, "highest_NQR_line_MHz": 0.148}, "H8": {"Vzz_1e21_V_per_m2": 2.73, "asymmetry": 0.05, "isotope": "2H", "quadrupole_coupling_size_MHz": 0.189, "highest_NQR_line_MHz": 0.144}, "Cl1": {"Vzz_1e21_V_per_m2": 39.2, "asymmetry": 0.06, "Vzz_axis": "towards a neighbouring C", "isotope": "35Cl", "quadrupole_coupling_size_MHz": 77.4, "highest_NQR_line_MHz": 38.7}, "Cl2": {"Vzz_1e21_V_per_m2": 38.6, "asymmetry": 0.02, "Vzz_axis": "towards a neighbouring C", "isotope": "35Cl", "quadrupole_coupling_size_MHz": 76.2, "highest_NQR_line_MHz": 38.1}, "Cl3": {"Vzz_1e21_V_per_m2": 38.4, "asymmetry": 0.04, "Vzz_axis": "towards a neighbouring C", "isotope": "35Cl", "quadrupole_coupling_size_MHz": 75.9, "highest_NQR_line_MHz": 38.0}}}, "structure": {"cell": {"a": 8.486, "b": 9.647, "c": 11.251, "alpha": 109.59, "beta": 99.06, "gamma": 105.5}, "sites": [["Pb", "2i", 0.0103, 0.3157, 0.1278], ["C", "2i", 0.0131, 0.6833, 0.3201], ["C", "2i", 0.0567, 0.8273, 0.4258], ["C", "2i", 0.1524, 0.8498, 0.5456], ["C", "2i", 0.1618, 0.589, 0.4453], ["C", "2i", 0.2084, 0.7291, 0.5585], ["C", "2i", 0.2228, 0.4659, 0.4526], ["C", "2i", 0.2393, 0.221, 0.3493], ["C", "2i", 0.2747, 0.5765, 0.0785], ["C", "2i", 0.3105, 0.7448, 0.6792], ["C", "2i", 0.3267, 0.4872, 0.5733], ["C", "2i", 0.344, 0.2332, 0.4643], ["C", "2i", 0.3677, 0.628, 0.6863], ["C", "2i", 0.3899, 0.3672, 0.5759], ["C", "2i", 0.4246, 0.7385, 0.1331], ["O", "2i", 0.0253, 0.1453, 0.8777], ["O", "2i", 0.1377, 0.9631, 0.8464], ["O", "2i", 0.1716, 0.537, 0.9726], ["O", "2i", 0.1742, 0.1274, 0.0443], ["O", "2i", 0.2798, 0.5042, 0.1525], ["N", "2i", 0.0629, 0.5679, 0.3297], ["N", "2i", 0.112, 0.0781, 0.9219], ["N", "2i", 0.1824, 0.3344, 0.3431], ["H", "2i", 0.0151, 0.9178, 0.4096], ["H", "2i", 0.0622, 0.338, 0.7756], ["H", "2i", 0.1864, 0.9579, 0.6312], ["H", "2i", 0.2023, 0.117, 0.2596], ["H", "2i", 0.3434, 0.8532, 0.7641], ["H", "2i", 0.3901, 0.1385, 0.463], ["H", "2i", 0.4478, 0.6407, 0.7773], ["H", "2i", 0.4761, 0.3841, 0.6656], ["Cl", "2i", 0.382, 0.3008, 0.8594], ["Cl", "2i", 0.4108, 0.8474, 0.0353], ["Cl", "2i", 0.4184, 0.8535, 0.2939]], "relaxed_in": "r²SCAN+rVV10", "starting_structure": "a measured one from the Crystallography Open Database"}, "ground_state": {"method": "r²SCAN+rVV10", "program": "dft", "energy_above_hull_meV_per_atom": 399, "magnetic_order": "none"}, "notes_on_the_results": {"notes": ["By Löwdin's projections, Cl1's p orbital along the axis of Vzz holds 1.22 electrons, and the two across it 1.94 each on average; Cl2's p orbital along the axis of Vzz holds 1.23 electrons, and the two across it 1.93 each on average; Cl3's p orbital along the axis of Vzz holds 1.25 electrons, and the two across it 1.94 each on average. These counts move charge from anions to cations, so they compare only between sites with like neighbours, and to about 0.03 electron. In our tests such counts followed large changes of a gradient, but not always those of about 10%.", "Where the asymmetry is near 1, Vzz's sign and axis say little."]}, "run_times": {"this_property": ["r²SCAN+rVV10 single point with electric field gradients (68 atoms, 60 k-points): 56 s on 16 vCPUs (Intel Xeon).", "r²SCAN+rVV10 single point (68 atoms, 60 k-points): 79 s on 16 vCPUs (Intel Xeon).", "Together these used 36 vCPU-minutes."]}}